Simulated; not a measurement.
{"formula": "FrBa2Zn2F9", "space_group": "R3m", "property": "band gap", "method": {"name": "HSE06, without phonons or spin–orbit coupling, but for the values that name the coupling", "program": "dft"}, "notes": ["The change that spin–orbit coupling makes to the gap is from HSE06 made self-consistent with it.", "Coordinates of k are in the reciprocal axes of the conventional cell.", "The remaining notes are on the crystal's structure and ground state.", "Nearly all the compounds of Fr from which the hull is built are copies of like elements' compounds, so a missing competing phase is likelier than usual."], "values": {"band_gap_eV": 7.17, "gap_type": "direct", "valence_top_at": "Γ", "conduction_bottom_at": "Γ", "least_direct_gap_eV": 7.17, "band_gap_with_spin_orbit_eV": 6.55, "least_direct_gap_with_spin_orbit_eV": 6.55}, "structure": {"cell": {"a": 5.94, "c": 21.237}, "sites": [["Fr", "3a", 0, 0, 0], ["Ba", "3a", 0, 0, 0.2158], ["Ba", "3a", 0, 0, 0.4242], ["Zn", "3a", 0, 0, 0.6098], ["Zn", "3a", 0, 0, 0.8251], ["F", "9b", 0.1578, 0.8422, 0.5444], ["F", "9b", 0.1621, 0.8379, 0.3186], ["F", "9b", 0.168, 0.832, 0.7814]], "relaxed_in": "r²SCAN", "starting_structure": "a guess, made by putting other elements into another crystal's structure, with its cell estimated from like compounds, by learned potentials and a fit to DFT's volumes"}, "ground_state": {"method": "r²SCAN", "program": "dft", "energy_above_hull_meV_per_atom": 30, "band_gap_eV": 5.68, "band_gap_with_spin_orbit_eV": 5.45, "magnetic_order": "none"}, "notes_on_the_results": {"notes": ["The valence bands are as high at the zone-boundary point k = (0, 0, 1.5), to within 0.01 eV."], "on_the_method": {"known_error": "In our tests on 19 halides to which it gave over 6 eV, HSE06 was 2 eV narrower than the measured gap on average."}}, "run_times": {"this_property": ["HSE06 single point with band energies, 2 runs (14 atoms, 25 k-points): 24 s (bands at 2 k-points) and 26 s (bands at 3 k-points) on 16 vCPUs (Intel Xeon).", "HSE06+SOC single point with band energies (14 atoms, 25 k-points, bands at 2 k-points): 4.2 min on 32 vCPUs (Intel Xeon).", "Together these used 2.4 vCPU-hours."]}}